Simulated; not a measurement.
{"material": "Cmmm BiTi₈O₇(010) on Fm-3m TiN(100)", "family": "joints between two conductors", "design": {"substrate": "TiN", "film": "BiTi8O7", "fit": 1}, "method": "One abrupt interface between two stoichiometric slabs in vacuum, at 0 K, with the film strained to the substrate. Indices are on the axes of each space group's standard setting. Each crystal was relaxed beforehand in r²SCAN+rVV10 in VASP. The learned potential PET-MAD ranked its faces and endings, and with D3 chose the arrangement, and but for magnetic metals and some other magnets set the film's thinning and inner displacements and each slab's far face, which DFT holds as they are. r²SCAN+rVV10 in our DFT code (PAW, 480 eV, dipole correction) relaxed up to 6 Å on each side of the interface, and the same atoms of each slab alone, for up to three pairs of endings. The values are those of the pair with the highest work of separation less the cost of its two cuts, which is the potential's less what the bare slabs gain in DFT.", "check_against_measurements": {"summary": "The works were compared with published values for 30 pairs. The 6 pairs of solid elements, whose values rest on estimated surface energies, were 0.27 J/m² off (root mean square), but the 24 of a metal on a carbide, nitride or boride, mostly measured as liquid drops and then raised by 28% (the median by which the solid metals' calculated surface energies exceed their liquids' measured surface tensions), were 1.3 J/m² too high on average, and their differences hardly beat predicting none (1.15 against 1.26 J/m²). The work functions of 41 faces, nearly all of elements, were 0.31 eV off, and 0.11 eV too low on average. Works between other compounds, and the distance, are unchecked. About a fifth of the library was added after this comparison: most of its magnets, ordered alloys and semimetals, every crystal of over 24 atoms, and those with Pr, Nd or a noble gas.", "properties": {"work of separation": {"bar": "missed, with an error in a change of 1.18 J/m², against a bar of 0.45 and 1.44 for predicting no change", "least_change_taken_as_resolved": "1.45 J/m²"}, "contact potential": {"bar": "missed, with an error in a change of 0.41 eV, against a bar of 0.30 and 0.82 for predicting no change", "least_change_taken_as_resolved": "0.45 eV"}}}, "warnings": ["Nothing tests how far the two crystals would react in time, or whether this interface could be grown. Other faces, endings or oxygen contents can give very different values."], "substrate": {"formula": "TiN", "space_group": "Fm-3m", "lattice_lengths_A": [4.233, 4.233, 4.233], "face": "(100)", "cells_in_the_ending": 1, "outer_planes_before_relaxing": "TiN, TiN at 2.1 Å", "on_the_relaxed_bare_face": "each element's outermost atom lies at a depth of 0.0 Å for N and 0.2 Å for Ti", "bare_work_function_eV": 2.85}, "film": {"formula": "BiTi8O7", "space_group": "Cmmm", "lattice_lengths_A": [7.797, 16.784, 3.012], "face": "(010)", "cells_in_the_ending": 1, "outer_planes_before_relaxing": "BiTi₂O, O₂ at 2.0 Å, Ti₂O at 2.9 Å", "on_the_relaxed_bare_face": "each element's outermost atom lies at a depth of 0.0 Å for Bi, 0.1 Å for O and 0.4 Å for Ti", "note": "The lattice lengths are the unstrained crystal's, and the bare levels the strained film's.", "bare_work_function_eV": 3.09}, "fit": "2 cells of BiTi₈O₇(010) on 5 of TiN(100), with [001] along [011], in 44.8 Å² and 124 atoms; the film is strained by −0.6% and −4.0% in the plane and +2.1% along its normal", "values": {"work_of_separation_J_per_m2": 1.7, "shortest_distance_across_A": 2.13, "contact_potential_eV": 0.25}, "standard_errors": {}, "definitions": {"work_of_separation_J_per_m2": "The energy to part the interface into two relaxed slabs, with the film still strained.", "shortest_distance_across_A": "The shortest distance between an atom of the substrate and one of the film.", "contact_potential_eV": "The film's work function less the substrate's, on the bare faces that join."}, "search": ["the learned potential PET-MAD, with D3's dispersion, relaxed 32 placings of 2 pairs of endings, and has a work of separation of 2.02 J/m² for this one", "TiN ends, before relaxing and in one cell of its face, in TiN, TiN at 2.1 Å", "BiTi₈O₇ ends, before relaxing and in one cell of its face, in BiTi₂O, O₂ at 2.0 Å, Ti₂O at 2.9 Å"], "other_endings": ["in the same DFT with BiTi₈O₇ ending in O₂, Ti₂O at 0.9 Å, Ti at 1.4 Å, Ti at 3.0 Å, which ranks 0.08 J/m² behind: contact potential +1.43 eV and work of separation 1.66 J/m², with a bare work function of 4.28 eV for BiTi₈O₇ and O–Ti nearest across (its joined cell's furthest atom, of O, moved 0.43 Å)"], "bonding": "shortest distance across 2.13 Å (Ti–N, the film's atom first); contacts within 1.17 times their covalent radii and 0.7 Å of both atoms' shortest: Ti–N 8.9 per nm² at 2.13–2.17 Å, O–Ti 4.5 per nm² at 2.22 Å, Ti–Ti 8.9 per nm² at 2.78 Å, Bi–Ti 6.7 per nm² at 2.82–3.02 Å", "structure": {"cell_A": [[2.993, 0.0, 0.0], [0.0, 14.965, 0.0], [0.0, 0.0, 40.96]], "symbols": "Ti N Ti N Ti N Ti N Ti N Ti N Ti N Ti N Ti N Ti N Ti N Ti N Ti N Ti N Ti N Ti N Ti N Ti N Ti N Ti N Ti N Ti N Ti N Ti N Ti N Ti N Ti N Ti N Ti N Ti N O O Ti Ti O Ti Ti O Ti Ti O O Bi Ti Ti O O O Ti Ti O Ti Ti O Ti Ti O O Bi Ti Ti O O O Ti Ti O Ti Ti O Ti Ti O O Bi Ti Ti O O O Ti Ti O Ti Ti O Ti Ti O O Bi Ti Ti O", "substrate_atoms": 60, "positions_from_the_learned_potential_A": [[1.5, 1.49, 6.73], [0.0, 14.96, 6.54], [2.99, 14.96, 8.73], [1.5, 1.49, 8.71], [1.49, 1.5, 10.81], [2.99, 14.96, 10.84], [0.0, 14.96, 12.98], [1.5, 1.49, 12.98], [1.5, 1.5, 15.17], [0.0, 0.0, 15.13], [2.99, 14.96, 17.21], [1.5, 1.6, 17.29], [1.5, 4.49, 6.73], [0.0, 2.99, 6.54], [2.99, 2.99, 8.73], [1.5, 4.49, 8.71], [1.49, 4.49, 10.81], [2.99, 2.99, 10.84], [2.99, 2.98, 12.95], [1.5, 4.47, 12.93], [1.5, 4.5, 15.06], [0.0, 3.0, 15.07], [0.0, 3.12, 17.16], [1.5, 4.61, 17.17], [1.5, 7.48, 6.73], [0.0, 5.99, 6.54], [2.99, 5.98, 8.73], [1.5, 7.48, 8.71], [1.49, 7.48, 10.81], [2.99, 5.98, 10.84], [2.99, 5.97, 12.9], [1.5, 7.48, 12.86], [1.5, 7.48, 14.91], [0.0, 5.98, 14.97], [0.0, 6.09, 17.02], [1.5, 7.48, 16.93], [1.5, 10.47, 6.73], [0.0, 8.98, 6.54], [2.99, 8.98, 8.73], [1.5, 10.47, 8.71], [1.49, 10.47, 10.81], [2.99, 8.98, 10.84], [0.0, 8.99, 12.9], [1.5, 10.49, 12.93], [1.5, 10.47, 15.06], [0.0, 8.99, 14.97], [0.0, 8.88, 17.03], [1.5, 10.35, 17.18], [1.5, 13.47, 6.73], [0.0, 11.97, 6.54], [2.99, 11.97, 8.73], [1.5, 13.47, 8.71], [1.49, 13.47, 10.81], [2.99, 11.97, 10.84], [2.99, 11.99, 12.96], [1.5, 13.47, 12.98], [1.5, 13.47, 15.17], [0.0, 11.97, 15.07], [0.0, 11.85, 17.16], [1.5, 13.37, 17.29], [1.51, 2.34, 34.42], [1.5, 5.15, 34.41], [0.01, 1.44, 33.59], [0.0, 6.05, 33.59], [1.5, 0.01, 33.46], [1.5, 3.75, 33.1], [1.5, 7.49, 31.48], [1.5, 3.75, 31.09], [0.01, 2.36, 30.95], [0.01, 5.14, 30.95], [1.5, 1.34, 30.02], [1.5, 6.16, 30.02], [0.0, 3.75, 28.01], [1.5, 6.19, 28.02], [1.5, 1.3, 28.01], [0.0, 0.01, 28.01], [1.5, 6.16, 26.0], [1.5, 1.33, 25.99], [0.0, 5.15, 25.09], [0.0, 2.34, 25.09], [1.5, 3.75, 24.95], [1.5, 0.0, 24.5], [1.5, 3.78, 22.93], [1.5, 0.01, 22.6], [0.0, 6.08, 22.33], [0.0, 1.45, 22.43], [1.5, 5.05, 21.4], [1.5, 2.43, 21.49], [0.0, 7.49, 19.65], [1.5, 2.19, 19.36], [1.5, 4.9, 19.33], [2.99, 3.52, 19.31], [1.51, 9.82, 34.42], [1.5, 12.63, 34.41], [0.01, 8.92, 33.59], [0.0, 13.54, 33.59], [1.5, 7.49, 33.46], [1.5, 11.23, 33.1], [1.5, 0.01, 31.48], [1.5, 11.23, 31.09], [0.01, 9.84, 30.95], [0.01, 12.62, 30.95], [1.5, 8.83, 30.02], [1.5, 13.64, 30.02], [0.0, 11.23, 28.01], [1.5, 13.67, 28.02], [1.5, 8.79, 28.01], [0.0, 7.49, 28.01], [1.5, 13.65, 26.0], [1.5, 8.81, 25.99], [0.0, 12.64, 25.09], [0.0, 9.82, 25.09], [1.5, 11.23, 24.95], [1.5, 7.48, 24.5], [1.5, 11.2, 22.94], [1.5, 7.49, 22.54], [0.0, 13.53, 22.43], [0.0, 8.9, 22.33], [1.5, 12.55, 21.49], [1.5, 9.92, 21.4], [2.99, 0.0, 20.02], [1.5, 10.06, 19.33], [1.5, 12.78, 19.37], [2.99, 11.44, 19.32]], "relaxed_positions_A": [[1.5, 1.49, 6.73], [0.0, 14.96, 6.54], [2.99, 14.96, 8.73], [1.5, 1.49, 8.71], [1.49, 1.5, 10.81], [2.99, 14.96, 10.84], [-0.0, 14.96, 13.0], [1.5, 1.49, 12.97], [1.5, 1.52, 15.16], [-0.0, 0.0, 15.12], [2.99, 14.96, 17.17], [1.5, 1.59, 17.29], [1.5, 4.49, 6.73], [0.0, 2.99, 6.54], [2.99, 2.99, 8.73], [1.5, 4.49, 8.71], [1.49, 4.49, 10.81], [2.99, 2.99, 10.84], [2.99, 2.97, 12.94], [1.5, 4.47, 12.93], [1.5, 4.48, 15.05], [-0.0, 3.0, 15.07], [-0.0, 3.12, 17.18], [1.5, 4.61, 17.18], [1.5, 7.48, 6.73], [0.0, 5.99, 6.54], [2.99, 5.98, 8.73], [1.5, 7.48, 8.71], [1.49, 7.48, 10.81], [2.99, 5.98, 10.84], [2.99, 5.97, 12.9], [1.5, 7.48, 12.87], [1.5, 7.48, 14.93], [-0.0, 5.98, 14.97], [-0.0, 6.09, 17.0], [1.5, 7.48, 16.95], [1.5, 10.47, 6.73], [0.0, 8.98, 6.54], [2.99, 8.98, 8.73], [1.5, 10.47, 8.71], [1.49, 10.47, 10.81], [2.99, 8.98, 10.84], [-0.0, 8.99, 12.9], [1.5, 10.49, 12.93], [1.5, 10.48, 15.05], [-0.0, 8.98, 14.97], [-0.0, 8.87, 17.0], [1.5, 10.35, 17.18], [1.5, 13.47, 6.73], [0.0, 11.97, 6.54], [2.99, 11.97, 8.73], [1.5, 13.47, 8.71], [1.49, 13.47, 10.81], [2.99, 11.97, 10.84], [2.99, 12.0, 12.94], [1.5, 13.47, 12.97], [1.5, 13.44, 15.16], [-0.0, 11.96, 15.07], [-0.0, 11.85, 17.18], [1.5, 13.37, 17.29], [1.5, 2.34, 34.44], [1.5, 5.14, 34.44], [0.01, 1.44, 33.61], [0.0, 6.05, 33.61], [1.5, 0.0, 33.48], [1.5, 3.74, 33.13], [1.5, 7.49, 31.5], [1.5, 3.75, 31.11], [0.0, 2.35, 30.97], [0.0, 5.14, 30.97], [1.5, 1.34, 30.04], [1.5, 6.15, 30.05], [-0.0, 3.74, 28.04], [1.5, 6.19, 28.04], [1.49, 1.3, 28.03], [0.0, 0.0, 28.04], [1.5, 6.16, 26.02], [1.49, 1.33, 26.02], [0.0, 5.15, 25.12], [0.0, 2.34, 25.11], [1.5, 3.74, 24.97], [1.5, -0.0, 24.53], [1.5, 3.76, 22.96], [1.5, 0.0, 22.61], [0.0, 6.08, 22.36], [0.0, 1.42, 22.47], [1.5, 5.04, 21.46], [1.5, 2.41, 21.54], [-0.0, 7.48, 19.68], [1.5, 2.19, 19.34], [1.5, 4.93, 19.32], [2.99, 3.55, 19.36], [1.5, 9.82, 34.44], [1.5, 12.63, 34.44], [0.01, 8.92, 33.61], [0.0, 13.53, 33.61], [1.5, 7.48, 33.48], [1.5, 11.22, 33.13], [1.5, 0.01, 31.5], [1.5, 11.23, 31.11], [0.0, 9.83, 30.97], [0.0, 12.62, 30.97], [1.5, 8.82, 30.04], [1.5, 13.64, 30.05], [-0.0, 11.23, 28.04], [1.5, 13.67, 28.04], [1.49, 8.78, 28.03], [0.0, 7.48, 28.04], [1.5, 13.64, 26.02], [1.49, 8.81, 26.02], [0.0, 12.63, 25.12], [0.0, 9.82, 25.11], [1.5, 11.22, 24.97], [1.5, 7.48, 24.53], [1.5, 11.21, 22.96], [1.5, 7.48, 22.55], [0.0, 13.54, 22.46], [0.0, 8.89, 22.37], [1.5, 12.56, 21.54], [1.5, 9.93, 21.46], [2.99, 0.0, 19.99], [1.5, 10.03, 19.32], [1.5, 12.77, 19.34], [2.99, 11.42, 19.36]], "largest_force_eV_per_A": 0.076}, "run_times": ["structure search with the learned potential PET-MAD and D3 (124 atoms): 215 s on 16 vCPUs (AMD EPYC).", "r²SCAN+rVV10 relaxation of a slab in our DFT code, 5 runs (60 to 124 atoms): 70 to 516 s each on 16 vCPUs (AMD EPYC).", "r²SCAN+rVV10 single point of a slab in our DFT code, 5 runs (60 to 124 atoms): 45 to 253 s each on 16 vCPUs (AMD EPYC)."]}